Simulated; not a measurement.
{"formula": "InGa2MoO6", "space_group": "C2/c", "property": "phonon spectrum", "method": {"name": "harmonic phonons by finite displacements in r²SCAN+U", "program": "The DFT code for the forces and phonopy 4.13 for the interpolation, with our own scripts for the force constants and sums", "known_error": "In our tests of r²SCAN on magnetic insulators, mostly with a U, the highest optical frequency at Γ, without any longitudinal shift, was typically 1% from the measured one and at worst 35% (17 crystals), and the entropy, which lacks the spins' part, up to 22% too low (4)."}, "notes": ["The force constants are from frozen waves at 6 distinct wavevectors, on a superlattice that is at least 10 Å across.", "The LO–TO splitting is from Born charges and ε∞ found by perturbation theory with PBEsol+U, on the crystal as relaxed in PBEsol+U, with a U of 4.38 eV on Mo, so the longitudinal modes and the highest frequency are less sure than the rest.", "The optical frequencies at Γ are without the shift of the longitudinal modes.", "The sums over the modes are given whether or not the crystal survives to each temperature, and leave out anharmonicity, thermal expansion and the spins' part.", "An instability between the calculated wavevectors could be missed, as could a weak one to a uniform strain.", "The Debye temperature is that of a Debye spectrum with the same mean frequency, and can lie far from the usual one, which rests on the sound waves.", "The dispersion's lines are in the reciprocal axes of the conventional cell, and run from Γ up to the wave that doubles the primitive cell. A point with * is interpolated, which is least sure for the lowest branches, and can make a real mode imaginary. At ζ = 0 the longitudinal modes have their shift for that direction.", "Wavevectors q are in the reciprocal axes of the conventional cell.", "The remaining notes are on the crystal's structure and ground state.", "The gap in r²SCAN+U may be too narrow, but a U on Mo or W can also open a gap in a crystal that is really a metal.", "r²SCAN+U can choose the wrong magnetic order, or give one to a crystal that really has none."], "structure": {"cell": {"a": 9.703, "b": 9.253, "c": 5.492, "beta": 99.87}, "sites": [["In", "4e", 0, 0.0945, 0.25], ["Ga", "8f", 0.1888, 0.4103, 0.3001], ["Mo", "4e", 0, 0.7248, 0.25], ["O", "8f", 0.1147, 0.093, 0.6302], ["O", "8f", 0.1163, 0.258, 0.1121], ["O", "8f", 0.1373, 0.4258, 0.6109]], "relaxed_in": "r²SCAN+U (U = 2.7 eV on Mo)", "starting_structure": "a calculated one from the Alexandria database"}, "values": {"has_imaginary_modes": false, "highest_frequency_cm-1": 753, "optical_frequencies_at_gamma_cm-1": [79, 111, 117, 125, 140, 141, 147, 154, 159, 162, 180, 184, 216, 218, 235, 237, 243, 253, 256, 257, 280, 283, 283, 293, 309, 328, 335, 352, 366, 377, 384, 401, 402, 407, 427, 441, 447, 450, 472, 517, 521, 525, 553, 563, 582, 600, 601, 620, 633, 636, 637, 656, 684, 704, 706, 718, 727], "highest_longitudinal_frequency_at_gamma_cm-1": 748, "frequencies_at_zone_boundary_cm-1": {"q = (1/2, 1/2, 0)": [57, 79, 81, 84, 101, 123, 139, 140, 145, 145, 159, 172, 173, 184, 198, 199, 204, 215, 226, 235, 250, 257, 259, 273, 284, 288, 298, 310, 327, 338, 350, 374, 380, 381, 391, 403, 423, 433, 445, 454, 461, 463, 519, 525, 555, 556, 560, 592, 604, 610, 634, 635, 645, 646, 655, 695, 703, 712, 727, 748], "q = (1, 0, 0)": [78, 81, 100, 114, 116, 119, 125, 129, 146, 157, 158, 172, 176, 182, 201, 204, 212, 215, 220, 223, 231, 244, 254, 279, 290, 293, 296, 312, 342, 345, 346, 352, 380, 382, 385, 407, 417, 427, 453, 455, 458, 459, 528, 533, 537, 555, 570, 579, 593, 627, 632, 635, 636, 652, 685, 686, 701, 707, 721, 753], "q = (0, 0, 1/2)": [84, 84, 98, 98, 108, 108, 133, 133, 150, 150, 162, 162, 165, 165, 192, 192, 201, 201, 227, 227, 237, 237, 273, 273, 283, 283, 311, 311, 332, 332, 359, 359, 377, 377, 396, 396, 426, 426, 461, 461, 489, 489, 518, 518, 546, 546, 577, 577, 603, 603, 620, 620, 662, 662, 671, 671, 713, 713, 734, 734], "q = (1/2, 1/2, 1/2)": [89, 90, 109, 118, 124, 125, 131, 134, 143, 148, 148, 156, 170, 173, 192, 192, 209, 217, 219, 224, 229, 250, 267, 277, 284, 286, 296, 303, 325, 335, 341, 364, 372, 375, 396, 396, 424, 444, 446, 453, 495, 496, 498, 521, 551, 553, 574, 587, 597, 606, 618, 621, 658, 660, 674, 676, 710, 721, 723, 734], "q = (1, 0, 1/2)": [102, 102, 109, 109, 132, 132, 134, 134, 140, 140, 161, 161, 163, 163, 188, 188, 218, 218, 242, 242, 248, 248, 270, 270, 275, 275, 294, 294, 311, 311, 355, 355, 374, 374, 393, 393, 431, 431, 447, 447, 493, 493, 517, 517, 558, 558, 565, 565, 608, 608, 621, 621, 664, 664, 673, 673, 718, 718, 727, 727]}, "dispersion_cm-1": {"(ζ, 0, 0)": {"ζ = 0": [0, 0, 0, 79, 117, 119, 125, 141, 143, 147, 154, 159, 162, 180, 184, 218, 228, 235, 237, 243, 256, 257, 277, 280, 283, 283, 293, 309, 328, 338, 351, 366, 378, 384, 401, 402, 407, 427, 441, 447, 453, 472, 521, 525, 553, 563, 565, 582, 601, 619, 633, 636, 637, 656, 673, 684, 706, 718, 723, 727], "ζ = 1/2*": [53, 54, 91, 96, 120, 120, 121, 132, 135, 149, 152, 162, 174, 188, 193, 205, 224, 226, 232, 240, 242, 255, 256, 279, 282, 289, 304, 307, 334, 336, 351, 363, 380, 384, 385, 403, 423, 433, 443, 445, 452, 466, 522, 525, 553, 555, 568, 581, 596, 626, 632, 634, 637, 654, 678, 687, 705, 712, 719, 744], "ζ = 1": [78, 81, 100, 114, 116, 119, 125, 129, 146, 157, 158, 172, 176, 182, 201, 204, 212, 215, 220, 223, 231, 244, 254, 279, 290, 293, 296, 312, 342, 345, 346, 352, 380, 382, 385, 407, 417, 427, 453, 455, 458, 459, 528, 533, 537, 555, 570, 579, 593, 627, 632, 635, 636, 652, 685, 686, 701, 707, 721, 753]}, "(0, ζ, 0)": {"ζ = 0": [0, 0, 0, 79, 111, 117, 125, 140, 141, 147, 157, 159, 162, 180, 184, 216, 221, 235, 238, 243, 253, 256, 257, 280, 283, 284, 293, 309, 329, 335, 351, 366, 377, 384, 401, 401, 427, 441, 441, 450, 472, 489, 517, 521, 538, 553, 563, 601, 601, 610, 620, 633, 636, 637, 656, 699, 704, 706, 727, 748], "ζ = 1/2*": [57, 64, 93, 99, 107, 114, 115, 128, 144, 155, 165, 168, 175, 176, 195, 205, 208, 218, 229, 229, 243, 250, 266, 275, 285, 289, 302, 309, 323, 334, 355, 372, 378, 383, 389, 404, 418, 434, 451, 456, 464, 477, 523, 524, 538, 559, 561, 592, 601, 616, 624, 635, 635, 654, 655, 698, 701, 710, 725, 752], "ζ = 1": [78, 81, 100, 114, 116, 119, 125, 129, 146, 157, 158, 172, 176, 182, 201, 204, 212, 215, 220, 223, 231, 244, 254, 279, 290, 293, 296, 312, 342, 345, 346, 352, 380, 382, 385, 407, 417, 427, 453, 455, 458, 459, 528, 533, 537, 555, 570, 579, 593, 627, 632, 635, 636, 652, 685, 686, 701, 707, 721, 753]}, "(0, 0, ζ)": {"ζ = 0": [0, 0, 0, 79, 111, 117, 125, 141, 141, 147, 154, 159, 162, 180, 186, 218, 218, 235, 237, 243, 253, 256, 257, 280, 283, 283, 293, 309, 328, 335, 351, 366, 380, 384, 401, 407, 421, 427, 441, 447, 472, 496, 521, 525, 532, 553, 563, 582, 601, 619, 620, 636, 637, 656, 671, 684, 706, 718, 727, 738], "ζ = 1/4*": [50, 53, 85, 103, 111, 116, 126, 130, 142, 143, 153, 156, 164, 181, 189, 199, 204, 226, 228, 234, 236, 252, 267, 278, 283, 296, 303, 317, 322, 327, 356, 365, 374, 386, 388, 409, 419, 435, 443, 456, 476, 500, 516, 524, 535, 552, 565, 588, 595, 614, 615, 632, 644, 664, 672, 679, 702, 724, 726, 737], "ζ = 1/2": [84, 84, 98, 98, 108, 108, 133, 133, 150, 150, 162, 162, 165, 165, 192, 192, 201, 201, 227, 227, 237, 237, 273, 273, 283, 283, 311, 311, 332, 332, 359, 359, 377, 377, 396, 396, 426, 426, 461, 461, 489, 489, 518, 518, 546, 546, 577, 577, 603, 603, 620, 620, 662, 662, 671, 671, 713, 713, 734, 734]}}, "density_of_states": {"bin_width_cm-1": 40, "percent_of_modes": [0, 2, 7, 10, 8, 8, 6, 7, 5, 7, 5, 5, 3, 5, 4, 6, 5, 4, 3]}, "mean_frequency_cm-1": 370, "mean_frequency_by_element_cm-1": {"In": 177, "Ga": 251, "Mo": 226, "O": 467}, "debye_temperature_of_the_mean_frequency_K": 711, "widest_gap_cm-1": 0, "zero_point_energy_meV_per_atom": 68.9, "vibrational_free_energy_meV_per_atom": {"50 K": 69, "100 K": 67, "200 K": 59, "298 K": 44, "600 K": -39, "1000 K": -205}, "vibrational_entropy_J_per_K_mol_atoms": {"50 K": 1.0, "100 K": 4.3, "200 K": 11.8, "298 K": 18.5, "600 K": 33.3, "1000 K": 45.4}, "isochoric_heat_capacity_J_per_K_mol_atoms": {"50 K": 2.5, "100 K": 7.4, "200 K": 14.7, "298 K": 18.7, "600 K": 23.0, "1000 K": 24.2}, "isochoric_specific_heat_at_298_K_J_per_g_K": 0.42, "mean_on_site_force_constant_N_per_m": {"In": 285, "Ga": 352, "Mo": 360, "O": 235}, "rms_displacement_along_one_axis_at_298_K_Å": {"In": 0.067, "Ga": 0.066, "Mo": 0.059, "O": 0.078}, "rms_displacement_along_one_axis_at_0_K_Å": {"In": 0.033, "Ga": 0.036, "Mo": 0.032, "O": 0.054}, "rms_displacement_by_axis_at_298_K_Å": {"In": {"a": 0.08, "b": 0.061, "c": 0.059}, "Ga": {"a": 0.066, "b": 0.069, "c": 0.064}, "Mo": {"a": 0.063, "b": 0.058, "c": 0.055}, "O": {"a": 0.083, "b": 0.078, "c": 0.072}}}, "ground_state": {"method": "r²SCAN+U", "program": "dft", "energy_above_hull_meV_per_atom": 17, "magnetic_order": "antiferromagnetic"}, "notes_on_the_results": {"notes": ["The zone's boundary is listed only where a wave doubles the cell. The softest mode there has 39% of its kinetic energy on In, 31% on Ga, 15% on O and 15% on Mo.", "The spectrum has no gap wider than 6 cm⁻¹.", "The forces are those of its calculated antiferromagnetic order at 0 K."]}, "run_times": {"this_property": ["r²SCAN+U single point, 142 runs (spin-polarised): from 20 s (20 atoms, 96 k-points) to 86 s (40 atoms, 48 k-points) on 16 vCPUs (AMD EPYC), summing to 2.3 h.", "PBEsol+U single point (20 atoms, 40 k-points, spin-polarised): 29 s on 4 vCPUs (AMD EPYC).", "PBEsol+U single point (20 atoms, 180 k-points, spin-polarised): 29 s on 16 vCPUs (AMD EPYC).", "PBEsol+U relaxation (20 atoms, 40 k-points, spin-polarised, 5 steps): 14 s on 16 vCPUs (AMD EPYC).", "PBEsol+U single point with band energies, 2 runs (20 atoms, 180 k-points, spin-polarised): 24 s (bands at 10 k-points) and 32 s (bands at 84 k-points) on 16 vCPUs (AMD EPYC).", "PBEsol+U DFPT permittivity and Born charges with their ground state (20 atoms, 64 k-points, further k-points of its own for the field's response, spin-polarised): 85 s on 16 vCPUs (AMD EPYC).", "phonopy, phonon spectrum and thermal properties from given force constants (20 atoms): 6 s on 4 vCPUs (AMD EPYC).", "phonopy, phonon density of states from given force constants (20 atoms): 3 s on 4 vCPUs (AMD EPYC).", "phonopy, phonon dispersion from given force constants (20 atoms): 2 s on 4 vCPUs (AMD EPYC).", "Together these used 37 vCPU-hours."]}}